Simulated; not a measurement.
{"material": "Pmmn Cu₃Al(001) on I4/mmm NbPd₃(112)", "family": "joints between two conductors", "design": {"substrate": "NbPd3", "film": "Cu3Al", "fit": 1}, "method": "One abrupt interface between two stoichiometric slabs in vacuum, at 0 K, with the film strained to the substrate. Indices are on the axes of each space group's standard setting. Each crystal was relaxed beforehand in r²SCAN+rVV10 in VASP. The learned potential PET-MAD ranked its faces and endings, and with D3 chose the arrangement, and but for magnetic metals and some other magnets set the film's thinning and inner displacements and each slab's far face, which DFT holds as they are. r²SCAN+rVV10 in our DFT code (PAW, 480 eV, dipole correction) relaxed up to 6 Å on each side of the interface, and the same atoms of each slab alone, for up to three pairs of endings. The values are those of the pair with the highest work of separation less the cost of its two cuts, which is the potential's less what the bare slabs gain in DFT.", "check_against_measurements": {"summary": "The works were compared with published values for 30 pairs. The 6 pairs of solid elements, whose values rest on estimated surface energies, were 0.27 J/m² off (root mean square), but the 24 of a metal on a carbide, nitride or boride, mostly measured as liquid drops and then raised by 28% (the median by which the solid metals' calculated surface energies exceed their liquids' measured surface tensions), were 1.3 J/m² too high on average, and their differences hardly beat predicting none (1.15 against 1.26 J/m²). The work functions of 41 faces, nearly all of elements, were 0.31 eV off, and 0.11 eV too low on average. Works between other compounds, and the distance, are unchecked. About a fifth of the library was added after this comparison: most of its magnets, ordered alloys and semimetals, every crystal of over 24 atoms, and those with Pr, Nd or a noble gas.", "properties": {"work of separation": {"bar": "missed, with an error in a change of 1.18 J/m², against a bar of 0.45 and 1.44 for predicting no change", "least_change_taken_as_resolved": "1.45 J/m²"}, "contact potential": {"bar": "missed, with an error in a change of 0.41 eV, against a bar of 0.30 and 0.82 for predicting no change", "least_change_taken_as_resolved": "0.45 eV"}}}, "warnings": ["Nothing tests how far the two crystals would react in time, or whether this interface could be grown. Other faces, endings or oxygen contents can give very different values."], "substrate": {"formula": "NbPd3", "space_group": "I4/mmm", "lattice_lengths_A": [3.896, 3.896, 7.995], "face": "(112)", "cells_in_the_ending": 1, "outer_planes_before_relaxing": "NbPd₃, NbPd₃ at 2.3 Å", "on_the_relaxed_bare_face": "each element's outermost atom lies at a depth of 0.0 Å for Pd and 0.2 Å for Nb", "bare_work_function_eV": 4.93}, "film": {"formula": "Cu3Al", "space_group": "Pmmn", "lattice_lengths_A": [4.175, 5.096, 4.498], "face": "(001)", "cells_in_the_ending": 1, "outer_planes_before_relaxing": "CuAl, Cu₂ at 0.8 Å, Cu₂ at 2.2 Å", "on_the_relaxed_bare_face": "each element's outermost atom lies at a depth of 0.0 Å for Al and 0.0 Å for Cu", "note": "The lattice lengths are the unstrained crystal's, and the bare levels the strained film's.", "bare_work_function_eV": 4.41}, "fit": "4 cells of Cu₃Al(001) on 3 of NbPd₃(112), with [010] along [11-1], in 80.3 Å² and 168 atoms; the film is strained by −1.0% and −4.7% in the plane and +2.5% along its normal", "values": {"work_of_separation_J_per_m2": 3.57, "shortest_distance_across_A": 2.45, "contact_potential_eV": -0.52}, "standard_errors": {"work_of_separation_J_per_m2": 0.01, "contact_potential_eV": 0.13, "shortest_distance_across_A": 0.04}, "definitions": {"work_of_separation_J_per_m2": "The energy to part the interface into two relaxed slabs, with the film still strained.", "shortest_distance_across_A": "The shortest distance between an atom of the substrate and one of the film.", "contact_potential_eV": "The film's work function less the substrate's, on the bare faces that join.", "standard_errors": "Rough allowances for tied endings, a field in a slab, charge in r²SCAN's bands or a semimetal's gap on the k-mesh. They aren't statistical, and leave out the method's own error."}, "search": ["the learned potential PET-MAD, with D3's dispersion, relaxed 32 placings of 2 pairs of endings, and has a work of separation of 4.04 J/m² for this one", "NbPd₃ ends, before relaxing and in one cell of its face, in NbPd₃, NbPd₃ at 2.3 Å", "Cu₃Al ends, before relaxing and in one cell of its face, in CuAl, Cu₂ at 0.8 Å, Cu₂ at 2.2 Å"], "other_endings": ["in the same DFT with Cu₃Al ending in Cu₂, CuAl at 0.8 Å, CuAl at 2.3 Å, which ranks 0.04 J/m² behind: contact potential −0.26 eV and work of separation 3.54 J/m², with a bare work function of 4.67 eV for Cu₃Al and Cu–Pd nearest across (its joined cell's furthest atom, of Al, moved 0.66 Å)", "another pair of endings ties with the first, in this ranking or in the potential's alone, so its values could have come first"], "bonding": "shortest distance across 2.45 Å (Al–Pd, the film's atom first); contacts within 1.17 times their covalent radii and 0.7 Å of both atoms' shortest: Al–Pd 15.0 per nm² at 2.45–3.00 Å, Cu–Pd 26.2 per nm² at 2.53–3.06 Å, Cu–Nb 8.7 per nm² at 2.58–3.16 Å, Al–Nb 5.0 per nm² at 2.74–3.06 Å", "structure": {"cell_A": [[4.855, 0.0, 0.0], [0.0, 16.531, 0.0], [0.0, 0.0, 40.32]], "symbols": "Nb Pd Pd Pd Nb Pd Pd Pd Nb Pd Pd Pd Nb Pd Pd Pd Nb Pd Pd Pd Nb Pd Pd Pd Nb Pd Pd Pd Nb Pd Pd Pd Nb Pd Pd Pd Nb Pd Pd Pd Nb Pd Pd Pd Nb Pd Pd Pd Nb Pd Pd Pd Nb Pd Pd Pd Nb Pd Pd Pd Nb Pd Pd Pd Nb Pd Pd Pd Nb Pd Pd Pd Al Cu Cu Cu Cu Cu Cu Al Al Cu Cu Cu Cu Cu Cu Al Al Cu Cu Cu Cu Cu Cu Al Al Cu Cu Cu Cu Cu Cu Al Al Cu Cu Cu Cu Cu Cu Al Al Cu Cu Cu Cu Cu Cu Al Al Cu Cu Cu Cu Cu Cu Al Al Cu Cu Cu Cu Cu Cu Al Al Cu Cu Cu Cu Cu Cu Al Al Cu Cu Cu Cu Cu Cu Al Al Cu Cu Cu Cu Cu Cu Al Al Cu Cu Cu Cu Cu Cu Al", "substrate_atoms": 72, "positions_from_the_learned_potential_A": [[1.92, 2.76, 7.68], [1.9, 5.51, 7.45], [4.29, 1.38, 7.51], [4.29, 4.14, 7.51], [3.44, 16.53, 9.68], [3.48, 2.75, 9.76], [1.03, 4.13, 9.78], [1.03, 1.38, 9.78], [0.16, 2.76, 12.03], [0.16, -0.0, 12.03], [2.59, 1.38, 12.03], [2.59, 4.13, 12.03], [1.69, 0.01, 14.23], [1.72, 2.76, 14.27], [4.12, 4.13, 14.29], [4.12, 1.38, 14.29], [3.32, 2.75, 16.61], [3.22, 16.52, 16.55], [0.83, 1.4, 16.53], [0.83, 4.11, 16.53], [4.83, 16.51, 18.6], [4.8, 2.75, 19.17], [2.38, 4.12, 18.75], [2.38, 1.39, 18.75], [1.92, 8.27, 7.68], [1.9, 11.02, 7.45], [4.29, 6.89, 7.51], [4.29, 9.65, 7.51], [3.44, 5.51, 9.68], [3.48, 8.26, 9.76], [1.03, 9.64, 9.78], [1.03, 6.89, 9.78], [0.16, 8.27, 12.03], [0.16, 5.51, 12.03], [2.59, 6.89, 12.03], [2.59, 9.64, 12.03], [1.69, 5.5, 14.23], [1.7, 8.28, 14.27], [4.12, 9.64, 14.29], [4.12, 6.89, 14.29], [3.26, 8.27, 16.57], [3.22, 5.52, 16.55], [0.86, 6.9, 16.51], [0.82, 9.65, 16.55], [4.84, 5.53, 18.6], [4.78, 8.17, 18.76], [2.39, 9.68, 18.75], [2.37, 6.82, 19.05], [1.92, 13.78, 7.68], [1.9, 0.0, 7.45], [4.29, 12.4, 7.51], [4.29, 15.16, 7.51], [3.44, 11.02, 9.68], [3.48, 13.77, 9.76], [1.03, 15.15, 9.78], [1.03, 12.4, 9.78], [0.16, 13.78, 12.03], [0.16, 11.02, 12.03], [2.59, 12.4, 12.03], [2.59, 15.15, 12.03], [1.69, 11.02, 14.28], [1.7, 13.77, 14.27], [4.12, 15.15, 14.29], [4.12, 12.4, 14.29], [3.25, 13.77, 16.57], [3.26, 11.02, 16.56], [0.82, 12.4, 16.55], [0.86, 15.15, 16.51], [4.8, 11.02, 18.93], [4.78, 13.86, 18.76], [2.37, 15.22, 19.04], [2.39, 12.36, 18.75], [1.1, 15.16, 32.87], [3.53, 15.16, 32.83], [2.32, 13.09, 32.11], [4.74, 13.09, 32.11], [2.31, 15.16, 30.62], [4.73, 15.16, 30.62], [1.1, 13.09, 29.83], [3.52, 13.09, 29.8], [1.09, 15.16, 28.37], [3.52, 15.16, 28.36], [2.3, 13.09, 27.54], [4.73, 13.09, 27.54], [2.31, 15.16, 26.13], [4.73, 15.16, 26.13], [1.09, 13.09, 25.3], [3.52, 13.09, 25.29], [1.09, 15.15, 23.85], [3.52, 15.15, 23.84], [2.32, 13.06, 23.03], [4.74, 13.11, 23.03], [2.29, 15.15, 21.64], [4.73, 15.16, 21.43], [1.1, 13.06, 20.85], [3.53, 13.09, 20.79], [1.1, 2.76, 32.87], [3.53, 2.76, 32.83], [2.32, 0.69, 32.11], [4.74, 0.69, 32.11], [2.31, 2.76, 30.62], [4.73, 2.76, 30.62], [1.1, 0.69, 29.83], [3.52, 0.69, 29.8], [1.09, 2.76, 28.37], [3.52, 2.76, 28.36], [2.3, 0.69, 27.54], [4.73, 0.69, 27.54], [2.31, 2.76, 26.13], [4.73, 2.76, 26.13], [1.09, 0.69, 25.31], [3.52, 0.69, 25.3], [1.07, 2.76, 23.87], [3.49, 2.76, 23.87], [2.29, 0.72, 23.06], [4.73, 0.66, 23.06], [2.24, 2.75, 21.49], [4.68, 2.76, 21.71], [1.04, 0.7, 20.85], [3.48, 0.71, 20.85], [1.1, 6.89, 32.87], [3.53, 6.89, 32.83], [2.32, 4.82, 32.11], [4.74, 4.82, 32.11], [2.31, 6.89, 30.62], [4.73, 6.89, 30.62], [1.1, 4.82, 29.83], [3.52, 4.82, 29.8], [1.09, 6.89, 28.37], [3.52, 6.89, 28.36], [2.3, 4.82, 27.54], [4.73, 4.83, 27.54], [2.31, 6.89, 26.13], [4.73, 6.89, 26.13], [1.09, 4.83, 25.3], [3.52, 4.83, 25.3], [1.09, 6.89, 23.85], [3.52, 6.89, 23.84], [2.29, 4.8, 23.05], [4.72, 4.86, 23.06], [2.29, 6.89, 21.64], [4.73, 6.88, 21.42], [1.04, 4.81, 20.85], [3.48, 4.8, 20.85], [1.1, 11.02, 32.87], [3.53, 11.02, 32.83], [2.32, 8.96, 32.11], [4.74, 8.96, 32.11], [2.31, 11.02, 30.62], [4.73, 11.02, 30.62], [1.1, 8.96, 29.83], [3.52, 8.96, 29.8], [1.09, 11.03, 28.37], [3.52, 11.02, 28.36], [2.3, 8.96, 27.54], [4.73, 8.96, 27.54], [2.31, 11.03, 26.13], [4.73, 11.02, 26.13], [1.09, 8.96, 25.3], [3.52, 8.96, 25.29], [1.11, 11.02, 23.85], [3.53, 11.02, 23.84], [2.32, 8.98, 23.03], [4.74, 8.93, 23.03], [2.32, 11.02, 21.42], [4.74, 11.02, 21.64], [1.1, 8.98, 20.85], [3.54, 8.95, 20.79]], "relaxed_positions_A": [[1.92, 2.76, 7.68], [1.9, 5.51, 7.45], [4.29, 1.38, 7.51], [4.29, 4.14, 7.51], [3.44, 16.53, 9.68], [3.48, 2.75, 9.76], [1.03, 4.13, 9.78], [1.03, 1.38, 9.78], [0.16, 2.76, 12.03], [0.16, 0.0, 12.03], [2.59, 1.38, 12.03], [2.59, 4.13, 12.03], [1.71, 0.01, 14.25], [1.73, 2.76, 14.28], [4.14, 4.13, 14.29], [4.14, 1.38, 14.29], [3.32, 2.76, 16.6], [3.23, 16.51, 16.56], [0.84, 1.4, 16.54], [0.84, 4.11, 16.54], [4.86, 16.51, 18.63], [4.83, 2.76, 19.17], [2.4, 4.12, 18.78], [2.4, 1.39, 18.78], [1.92, 8.27, 7.68], [1.9, 11.02, 7.45], [4.29, 6.89, 7.51], [4.29, 9.65, 7.51], [3.44, 5.51, 9.68], [3.48, 8.26, 9.76], [1.03, 9.64, 9.78], [1.03, 6.89, 9.78], [0.16, 8.27, 12.03], [0.16, 5.51, 12.03], [2.59, 6.89, 12.03], [2.59, 9.64, 12.03], [1.71, 5.5, 14.25], [1.71, 8.27, 14.27], [4.13, 9.64, 14.29], [4.14, 6.89, 14.29], [3.26, 8.28, 16.55], [3.23, 5.53, 16.56], [0.88, 6.9, 16.53], [0.84, 9.65, 16.53], [4.86, 5.53, 18.63], [4.8, 8.21, 18.74], [2.4, 9.68, 18.74], [2.4, 6.84, 19.09], [1.92, 13.78, 7.68], [1.9, 0.0, 7.45], [4.29, 12.4, 7.51], [4.29, 15.16, 7.51], [3.44, 11.02, 9.68], [3.48, 13.77, 9.76], [1.03, 15.15, 9.78], [1.03, 12.4, 9.78], [0.16, 13.78, 12.03], [0.16, 11.02, 12.03], [2.59, 12.4, 12.03], [2.59, 15.15, 12.03], [1.71, 11.02, 14.27], [1.71, 13.77, 14.27], [4.14, 15.15, 14.29], [4.13, 12.4, 14.29], [3.26, 13.77, 16.55], [3.27, 11.02, 16.54], [0.84, 12.39, 16.53], [0.88, 15.14, 16.53], [4.82, 11.02, 18.96], [4.8, 13.83, 18.74], [2.4, 15.2, 19.08], [2.4, 12.36, 18.74], [1.12, 15.15, 32.95], [3.55, 15.15, 32.91], [2.34, 13.09, 32.19], [4.76, 13.09, 32.19], [2.33, 15.15, 30.7], [4.75, 15.15, 30.7], [1.12, 13.09, 29.91], [3.54, 13.09, 29.88], [1.11, 15.16, 28.45], [3.54, 15.15, 28.44], [2.32, 13.09, 27.62], [4.76, 13.09, 27.62], [2.33, 15.16, 26.21], [4.75, 15.15, 26.21], [1.11, 13.09, 25.36], [3.54, 13.08, 25.34], [1.1, 15.15, 23.92], [3.53, 15.15, 23.88], [2.32, 13.06, 23.06], [4.75, 13.12, 23.04], [2.28, 15.14, 21.69], [4.73, 15.16, 21.47], [1.11, 13.07, 20.85], [3.54, 13.11, 20.78], [1.12, 2.76, 32.95], [3.55, 2.76, 32.91], [2.34, 0.69, 32.19], [4.76, 0.69, 32.19], [2.33, 2.75, 30.7], [4.75, 2.76, 30.7], [1.12, 0.69, 29.91], [3.54, 0.69, 29.88], [1.11, 2.76, 28.45], [3.54, 2.76, 28.44], [2.32, 0.69, 27.62], [4.76, 0.69, 27.62], [2.33, 2.76, 26.21], [4.75, 2.76, 26.21], [1.11, 0.69, 25.38], [3.54, 0.69, 25.35], [1.08, 2.76, 23.93], [3.5, 2.76, 23.9], [2.3, 0.72, 23.09], [4.74, 0.66, 23.09], [2.23, 2.76, 21.5], [4.69, 2.76, 21.73], [1.05, 0.67, 20.88], [3.48, 0.7, 20.89], [1.12, 6.89, 32.95], [3.55, 6.89, 32.91], [2.34, 4.82, 32.19], [4.76, 4.82, 32.19], [2.33, 6.89, 30.7], [4.75, 6.89, 30.7], [1.12, 4.82, 29.91], [3.54, 4.82, 29.88], [1.11, 6.89, 28.45], [3.54, 6.89, 28.44], [2.32, 4.82, 27.62], [4.76, 4.83, 27.62], [2.33, 6.89, 26.21], [4.75, 6.89, 26.21], [1.11, 4.83, 25.38], [3.54, 4.83, 25.35], [1.1, 6.89, 23.92], [3.53, 6.89, 23.87], [2.3, 4.8, 23.09], [4.74, 4.85, 23.09], [2.28, 6.9, 21.69], [4.73, 6.89, 21.47], [1.05, 4.84, 20.88], [3.48, 4.81, 20.89], [1.12, 11.02, 32.95], [3.55, 11.02, 32.91], [2.34, 8.95, 32.19], [4.76, 8.95, 32.19], [2.33, 11.02, 30.7], [4.75, 11.02, 30.7], [1.12, 8.96, 29.91], [3.54, 8.95, 29.88], [1.11, 11.02, 28.45], [3.54, 11.02, 28.44], [2.32, 8.95, 27.62], [4.76, 8.96, 27.62], [2.33, 11.02, 26.21], [4.75, 11.02, 26.21], [1.11, 8.96, 25.36], [3.54, 8.96, 25.34], [1.1, 11.02, 23.91], [3.53, 11.02, 23.88], [2.32, 8.99, 23.06], [4.75, 8.93, 23.04], [2.32, 11.02, 21.46], [4.74, 11.02, 21.67], [1.11, 8.98, 20.85], [3.54, 8.93, 20.78]], "largest_force_eV_per_A": 0.017}, "run_times": ["structure search with the learned potential PET-MAD and D3 (168 atoms): 233 s on 16 vCPUs (AMD EPYC).", "r²SCAN+rVV10 relaxation of a slab in our DFT code, 5 runs (72 to 168 atoms): 126 to 2,580 s each on 16 vCPUs (Intel Xeon).", "r²SCAN+rVV10 single point of a slab in our DFT code, 5 runs (72 to 168 atoms): 145 to 1,115 s each on 16 vCPUs (Intel Xeon)."]}